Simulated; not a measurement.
{"material": "amorphous SiO₂/largely crystalline HfO₂ with an oxide layer of 75% Te and 25% Sr", "family": "dipole layers between amorphous silica and largely crystalline hafnia", "design": {"dopant": "Sr", "codopant": "Te", "share": 75}, "added_cations_1e14_per_cm2": {"Sr": 1.81, "Te": 5.44}, "method": "Learned potentials made this structure. NEP89 quenched the two films, and PET-MAD relaxed them, and then, with every mass set to 25 u, melted the middle of the stack at 5000 K, held it at 3200 K for 4.5 ps, cooled it to 1400 K in 9 ps and then to 100 K, and relaxed it. r²SCAN at 500 eV (PAW, Γ point, dipole correction) then relaxed it for up to 12 steps, towards 0.12 eV/Å. Atoms tagged 0 stayed where the potentials put them, and those tagged 2 moved as one body. The undoped stacks' and crystalline oxides' values were calculated beforehand in the DFT code, with the same PAW files. A threshold shift is the vacuum step of a blank, which is the same stack with a layer of HfO₂, less this stack's.", "check_against_measurements": "This method missed its check: for six elements, differences between mean shifts were 0.32 V off, where 0.25 was allowed and predicting no change gives 0.44. That supports a large change's direction, and not its size. The other quantities are unchecked. Measured with Sr alone, in other stacks: the most negative of five caps of unknown dose (Kirsch et al., Applied Physics Letters, 2008), whose shifts were 0.25 to 0.6 V in size (Sivasubramani et al., VLSI Symposium 2007). No measured shift was compared for Te.", "limits": "There is no silicon channel, gate metal or fixed charge, and the layer was put at the interface by hand. The potentials have no explicit long-range electrostatics. PET-MAD's energies favour large dipoles more than r²SCAN's do, so it probably exaggerates differences between layers. The slab's free faces can set its gap. The melt's height is fixed by an assumed volume for each oxide, which the added thickness mostly repeats.", "note": "This is one small glass. Its step scatters from glass to glass by 0.6 to 1.2 V, depending on the layer, so only the mean of many is a prediction. A state's shares are as the DFT code divides it among the atoms, and another division would give other shares.", "zero_of_the_shifts": "The blank only adds HfO₂ to HfO₂, which should shift nothing, yet its vacuum step lies 0.26 ± 0.05 V from that of the stack with no layer, for an unknown cause. So the zero of these shifts is unsure by about that much, and those from the blank were mostly more negative than the measured ones.", "threshold_shift_of_all_cells_V": {"mean": -0.873, "standard_error": 0.079, "cells": 127, "mean_from_the_stack_with_no_layer": -0.61}, "r2SCAN": {"vacuum_step_hafnia_less_silica_eV": -0.489, "slab_gap_eV": 3.449, "highest_filled_state_shares": {"O": 0.9, "Si": 0.0, "Hf": 0.04, "Te": 0.06, "Sr": 0.0}, "lowest_empty_state_shares": {"O": 0.45, "Si": 0.03, "Hf": 0.03, "Te": 0.47, "Sr": 0.01}, "threshold_shift_V": -0.427, "largest_force_left_eV_per_angstrom": 0.117, "dopants": {"Sr": {"effective_coordination_number": 4.57, "oxygen_bond_angstrom": 2.508, "share_of_its_oxygens_on_Si": 0.5, "share_of_its_oxygens_on_Hf": 0.3}, "Te": {"effective_coordination_number": 3.13, "oxygen_bond_angstrom": 1.916, "share_of_its_oxygens_on_Si": 0.3, "share_of_its_oxygens_on_Hf": 0.6}}, "Si_O_Si_bridges": 43, "oxygens_on_one_Si": 10, "O_O_bonds": 0}, "structure_from_the_learned_potentials": {"cell_angstrom": [10.5, 10.5, 30.0], "elements": "O O O O O O O O O O Si O O Si O Si O Si Si Si O O Si O Si Si O O O O O O O O O Si Si Si Si O O O O Si Si Si Si O O O O O O Si O Si Si Si O Si Si O O O Si O O O O O O O O O Hf O O Hf O O O O Hf Hf O Hf Hf O O O O O O O Hf Hf Hf O O O Hf O O O O Hf O O O O O Hf Hf O O O O Hf O O O Hf Hf O O Hf Hf O O O Hf O Hf O O Hf Hf O Hf O Hf O O O O O O O Te Sr Te Sr Te O O Te O Te O O Te O O O O O", "tags": "1111110101100110011011001100011111101000000011001010110101000101010000002122121222221111211211111221122111122212122222112121221122222111112122111111111111111111111111", "positions_angstrom": [[0.902, 6.519, 10.464], [2.885, 7.316, 12.006], [9.319, 9.904, 10.906], [1.162, 0.358, 10.221], [9.748, 4.938, 11.402], [8.457, 3.129, 12.81], [4.453, 9.65, 6.897], [9.636, 8.473, 13.061], [8.537, 1.467, 6.448], [8.815, 7.334, 10.805], [2.328, 6.043, 11.084], [7.376, 3.233, 5.136], [0.946, 4.693, 7.137], [4.785, 1.981, 13.933], [5.663, 10.371, 10.538], [6.876, 3.673, 9.059], [5.668, 2.308, 6.66], [5.814, 10.099, 12.099], [1.189, 2.005, 10.316], [7.638, 4.477, 6.176], [7.271, 4.493, 10.365], [6.986, 2.06, 9.51], [7.037, 1.801, 5.921], [3.736, 7.984, 8.956], [2.189, 3.303, 12.656], [10.245, 10.228, 9.647], [4.227, 7.091, 6.549], [0.634, 2.072, 6.729], [2.06, 8.692, 7.031], [4.986, 6.781, 13.757], [2.36, 4.814, 12.123], [3.435, 5.702, 9.95], [6.682, 5.216, 17.113], [10.223, 2.404, 10.901], [7.626, 3.296, 19.614], [10.15, 5.696, 7.161], [7.886, 5.672, 16.149], [1.544, 3.213, 7.467], [5.978, 0.838, 9.308], [6.539, 0.26, 5.544], [0.088, 8.867, 8.863], [5.784, 6.479, 8.526], [7.687, 3.846, 7.674], [4.573, 2.698, 7.786], [4.514, 7.486, 12.435], [4.625, 6.777, 9.601], [0.469, 8.68, 7.281], [9.09, 5.178, 6.036], [5.29, 7.15, 11.037], [5.279, 3.87, 8.701], [4.624, 9.125, 12.681], [10.352, 9.984, 6.505], [2.33, 2.254, 11.425], [8.68, 8.664, 11.792], [9.738, 0.863, 8.636], [9.87, 3.472, 12.064], [5.798, 6.813, 6.919], [9.781, 6.117, 10.265], [4.536, 1.378, 8.742], [9.944, 0.983, 7.035], [3.575, 8.362, 7.367], [5.461, 1.031, 12.781], [6.461, 5.6, 6.09], [3.362, 2.816, 13.652], [6.073, 9.755, 6.76], [7.194, 9.21, 12.25], [9.519, 5.755, 8.654], [6.605, 8.215, 6.608], [3.15, 3.108, 7.126], [6.627, 10.364, 8.176], [1.504, 2.949, 9.054], [10.481, 7.232, 6.764], [4.671, 1.367, 23.047], [1.084, 7.414, 18.964], [1.169, 8.088, 24.437], [1.166, 9.342, 22.854], [7.78, 7.289, 15.631], [6.418, 5.504, 23.336], [9.206, 0.454, 16.805], [1.171, 6.617, 23.049], [6.417, 4.129, 24.807], [8.165, 9.344, 22.854], [9.919, 5.505, 23.337], [4.671, 2.836, 24.438], [2.754, 7.017, 17.188], [1.213, 1.349, 20.671], [9.986, 9.984, 18.556], [3.092, 5.71, 21.22], [8.168, 6.62, 23.047], [7.24, 10.379, 14.879], [2.971, 0.586, 21.318], [1.172, 4.091, 22.857], [6.412, 5.912, 21.212], [4.747, 0.914, 19.205], [3.18, 4.619, 19.576], [0.799, 7.941, 20.928], [2.685, 8.756, 18.556], [2.921, 1.689, 24.864], [2.918, 4.13, 24.815], [9.5, 8.684, 20.16], [8.24, 1.824, 20.809], [9.914, 1.69, 24.864], [2.921, 6.94, 24.865], [8.04, 6.241, 19.235], [4.644, 8.696, 19.1], [6.515, 4.965, 19.197], [1.539, 5.124, 15.905], [6.418, 9.38, 24.812], [8.169, 1.372, 23.038], [4.669, 6.619, 23.045], [2.819, 8.171, 20.662], [9.916, 0.254, 23.337], [4.471, 1.937, 20.818], [6.418, 6.938, 24.864], [9.919, 6.94, 24.863], [4.675, 9.343, 22.852], [4.666, 4.092, 22.856], [2.918, 0.254, 23.337], [4.711, 6.081, 19.198], [9.898, 0.674, 21.308], [1.168, 1.367, 23.054], [4.677, 7.324, 20.759], [4.67, 8.088, 24.436], [9.583, 8.281, 17.413], [2.919, 9.381, 24.806], [8.169, 2.838, 24.433], [6.159, 10.056, 19.411], [6.386, 0.939, 21.204], [8.169, 4.096, 22.851], [6.423, 1.687, 24.861], [8.168, 8.089, 24.438], [9.917, 4.132, 24.808], [6.421, 0.252, 23.336], [6.501, 8.506, 20.722], [8.181, 0.466, 19.316], [0.512, 6.463, 17.208], [8.151, 7.248, 20.86], [9.338, 5.44, 16.821], [1.169, 2.84, 24.441], [0.498, 1.641, 18.673], [2.92, 5.502, 23.341], [9.914, 9.381, 24.809], [9.991, 6.43, 21.329], [2.581, 2.85, 20.333], [7.853, 4.865, 14.698], [10.114, 3.068, 20.561], [1.27, 9.825, 17.287], [6.634, 9.886, 17.421], [3.354, 5.459, 16.169], [1.415, 9.278, 12.565], [9.329, 8.543, 15.462], [5.473, 8.724, 15.408], [2.545, 0.472, 16.163], [1.218, 9.938, 19.778], [3.707, 9.652, 16.861], [10.125, 3.408, 18.692], [2.068, 10.221, 14.536], [7.388, 0.858, 16.444], [1.044, 4.702, 18.675], [0.616, 3.293, 13.136], [7.037, 4.409, 13.023], [5.894, 3.217, 14.007], [4.963, 3.669, 19.949], [3.589, 4.237, 17.54], [4.545, 1.13, 15.261], [0.292, 7.377, 15.343]]}, "structure_after_r2SCAN": {"cell_angstrom": [10.5, 10.5, 30.0], "elements": "O O O O O O O O O O Si O O Si O Si O Si Si Si O O Si O Si Si O O O O O O O O O Si Si Si Si O O O O Si Si Si Si O O O O O O Si O Si Si Si O Si Si O O O Si O O O O O O O O O Hf O O Hf O O O O Hf Hf O Hf Hf O O O O O O O Hf Hf Hf O O O Hf O O O O Hf O O O O O Hf Hf O O O O Hf O O O Hf Hf O O Hf Hf O O O Hf O Hf O O Hf Hf O Hf O Hf O O O O O O O Te Sr Te Sr Te O O Te O Te O O Te O O O O O", "tags": "1111110101100110011011001100011111101000000011001010110101000101010000002122121222221111211211111221122111122212122222112121221122222111112122111111111111111111111111", "positions_angstrom": [[0.939, 6.562, 10.435], [2.961, 7.32, 12.005], [9.221, 9.941, 10.82], [1.161, 0.354, 10.224], [9.786, 4.959, 11.37], [8.449, 3.168, 12.676], [4.453, 9.65, 6.897], [9.675, 8.5, 12.947], [8.537, 1.467, 6.448], [8.818, 7.34, 10.766], [2.354, 6.076, 11.078], [7.376, 3.233, 5.136], [0.946, 4.693, 7.137], [4.91, 2.176, 13.806], [5.678, 10.362, 10.523], [6.876, 3.673, 9.059], [5.668, 2.308, 6.66], [5.84, 10.153, 12.092], [1.21, 1.997, 10.32], [7.638, 4.477, 6.176], [7.264, 4.506, 10.358], [6.982, 2.069, 9.503], [7.037, 1.801, 5.921], [3.736, 7.984, 8.956], [2.206, 3.334, 12.636], [10.25, 10.233, 9.646], [4.227, 7.091, 6.549], [0.634, 2.072, 6.729], [2.06, 8.692, 7.031], [5.143, 6.858, 13.694], [2.32, 4.846, 12.094], [3.473, 5.707, 9.962], [6.992, 5.433, 16.789], [10.249, 2.414, 10.881], [7.954, 3.506, 19.245], [10.15, 5.696, 7.161], [8.195, 5.87, 15.82], [1.544, 3.213, 7.467], [5.978, 0.838, 9.308], [6.539, 0.26, 5.544], [0.088, 8.867, 8.863], [5.784, 6.479, 8.526], [7.687, 3.846, 7.674], [4.573, 2.698, 7.786], [4.588, 7.55, 12.402], [4.636, 6.794, 9.6], [0.469, 8.68, 7.281], [9.09, 5.178, 6.036], [5.342, 7.208, 10.998], [5.279, 3.87, 8.701], [4.637, 9.187, 12.662], [10.352, 9.984, 6.505], [2.356, 2.28, 11.409], [8.667, 8.692, 11.721], [9.738, 0.863, 8.636], [9.909, 3.485, 12.037], [5.798, 6.813, 6.919], [9.824, 6.15, 10.25], [4.536, 1.378, 8.742], [9.944, 0.983, 7.035], [3.575, 8.362, 7.367], [5.505, 1.115, 12.706], [6.461, 5.6, 6.09], [3.452, 2.95, 13.576], [6.073, 9.755, 6.76], [7.187, 9.203, 12.23], [9.519, 5.755, 8.654], [6.605, 8.215, 6.608], [3.15, 3.108, 7.126], [6.627, 10.364, 8.176], [1.504, 2.949, 9.054], [10.481, 7.232, 6.764], [5.016, 1.606, 22.681], [1.446, 7.601, 18.614], [1.514, 8.327, 24.071], [1.511, 9.58, 22.488], [8.079, 7.484, 15.329], [6.762, 5.742, 22.97], [9.47, 0.678, 16.493], [1.516, 6.855, 22.683], [6.762, 4.367, 24.441], [8.51, 9.582, 22.488], [10.263, 5.744, 22.971], [5.015, 3.075, 24.072], [3.116, 7.206, 16.787], [1.559, 1.571, 20.321], [10.298, 10.21, 18.24], [3.42, 5.945, 20.855], [8.513, 6.858, 22.681], [7.433, 10.542, 14.619], [3.318, 0.815, 20.956], [1.517, 4.329, 22.491], [6.747, 6.121, 20.842], [5.091, 1.144, 18.854], [3.5, 4.838, 19.22], [1.155, 8.145, 20.595], [3.008, 8.968, 18.23], [3.265, 1.927, 24.498], [3.263, 4.368, 24.449], [9.853, 8.892, 19.833], [8.581, 2.053, 20.463], [10.259, 1.929, 24.498], [3.265, 7.179, 24.499], [8.393, 6.44, 18.879], [4.989, 8.905, 18.751], [6.848, 5.173, 18.861], [1.832, 5.352, 15.525], [6.763, 9.619, 24.446], [8.514, 1.61, 22.672], [5.014, 6.857, 22.679], [3.167, 8.402, 20.315], [10.261, 0.493, 22.972], [4.806, 2.165, 20.463], [6.762, 7.176, 24.498], [10.263, 7.178, 24.497], [5.02, 9.582, 22.486], [5.011, 4.33, 22.49], [3.263, 0.493, 22.971], [5.036, 6.3, 18.82], [10.238, 0.904, 20.936], [1.512, 1.605, 22.688], [5.02, 7.528, 20.398], [5.015, 8.326, 24.07], [9.889, 8.475, 17.117], [3.264, 9.62, 24.44], [8.513, 3.077, 24.067], [6.487, 10.274, 19.111], [6.718, 1.164, 20.856], [8.514, 4.334, 22.485], [6.768, 1.926, 24.495], [8.513, 8.327, 24.072], [10.262, 4.37, 24.442], [6.766, 0.49, 22.97], [6.848, 8.71, 20.385], [8.498, 0.693, 18.987], [0.85, 6.697, 16.85], [8.506, 7.45, 20.498], [9.68, 5.683, 16.427], [1.513, 3.078, 24.075], [0.831, 1.866, 18.314], [3.264, 5.74, 22.975], [10.258, 9.62, 24.443], [10.341, 6.627, 20.965], [2.913, 3.071, 19.972], [8.094, 5.046, 14.398], [10.426, 3.296, 20.18], [1.56, 10.033, 16.986], [6.979, 10.067, 17.142], [3.654, 5.596, 15.816], [1.554, 9.202, 12.821], [9.562, 8.782, 15.201], [5.768, 8.739, 15.377], [2.851, 0.801, 16.006], [1.553, 10.152, 19.452], [3.975, 9.89, 16.564], [10.448, 3.614, 18.319], [2.319, 10.731, 14.336], [7.65, 1.052, 16.145], [1.336, 4.923, 18.31], [0.635, 3.298, 13.123], [7.156, 4.582, 12.786], [5.979, 3.431, 13.741], [5.286, 3.901, 19.6], [3.828, 4.398, 17.206], [4.799, 1.462, 15.223], [0.648, 7.756, 15.008]]}, "run_times": ["melt and quench of 2 cells with the learned potential PET-MAD, 64 runs (166 atoms): 2,461 to 4,590 s each on 4 vCPUs (AMD EPYC, Intel Xeon).", "r²SCAN relaxation, 128 runs (166 atoms): 135 to 1,340 s each on 16 vCPUs (AMD EPYC, Intel Xeon).", "HSE06 single point, 3 runs (166 atoms): 553 to 999 s each on 16 vCPUs (AMD EPYC, Intel Xeon)."]}